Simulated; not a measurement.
{"formula": "AgSbSe2", "space_group": "Pnma", "property": "relaxed structure and formation energy", "method": {"name": "r²SCAN+rVV10", "program": "dft"}, "notes": ["The values with spin–orbit coupling rest on a further run, with no atom moved. All the others leave it out.", "The hull is built from a list of measured and predicted phases of these elements, in the same method. Most of those were relaxed by a learned potential and then loosely by DFT, which in a few left the potential's cell as it was.", "In our tests the cohesive energies of 22 transition metals missed by 0.4 eV per atom on average, and a compound carries its elements' errors in proportion.", "A label such as Se1 counts that element's sites, in the structure's order.", "The formation energy is relative to fcc Ag, rhombohedral Sb and trigonal Se.", "r²SCAN+rVV10 puts Cu's and Ag's filled d levels too high, so such a compound's gap is typically 0.6 to 1.1 eV too narrow, and can close."], "structure": {"cell": {"a": 6.458, "b": 4.052, "c": 16.142}, "sites": [["Ag", "4c", 0.2356, 0.25, 0.176], ["Sb", "4c", 0.2416, 0.25, 0.9434], ["Se", "4c", 0.1376, 0.25, 0.5812], ["Se", "4c", 0.328, 0.25, 0.3339]], "relaxed_in": "r²SCAN+rVV10", "before_relaxation": {"source": "a calculated one from the Open Quantum Materials Database", "space_group": "Pnma", "cell": {"a": 6.615, "b": 4.115, "c": 16.051}, "sites": [["Ag", "4c", 0.2401, 0.25, 0.1796], ["Sb", "4c", 0.2432, 0.25, 0.9481], ["Se", "4c", 0.1322, 0.25, 0.5838], ["Se", "4c", 0.3405, 0.25, 0.3383]]}}, "values": {"formation_energy_eV_per_atom": -0.203, "energy_above_hull_meV_per_atom": 28, "cohesive_energy_eV_per_atom": 3.05, "band_gap_eV": 1.14, "gap_is_direct": false, "least_direct_gap_eV": 1.18, "density_g_per_cm3": 6.09, "volume_Å3_per_atom": 26.4, "magnetic_order": "none", "formation_energy_with_spin_orbit_eV_per_atom": -0.197, "band_gap_with_spin_orbit_eV": 1.09, "least_direct_gap_with_spin_orbit_eV": 1.11, "dimensions_of_bonding": 3, "is_polar": false, "nearest_neighbours_Å": {"Sb–Se": 2.59, "Ag–Se": 2.62}, "neighbours": {"Ag": "4 Se (1 at 2.62, 1 at 2.64 and 2 at 2.67 Å) [AgSe₄ tetrahedron, angles 99 to 119°]", "Sb": "5 Se (1 at 2.59, 2 at 2.73 and 2 at 3.11 Å)", "Se1": "3 Sb (1 at 2.59 and 2 at 3.11 Å) and 2 Ag at 2.67 Å", "Se2": "2 Ag at 2.62 and 2.64 Å and 2 Sb at 2.73 Å"}, "shortest_distances_of_other_pairs_Å": {"Ag–Sb": 3.75}, "lowest_mixture_of_other_formulas": [{"formula": "Sb2Se3", "space_group": "Pnma", "share_of_atoms": 0.625, "formation_energy_eV_per_atom": -0.289, "structure_is_from": "the Materials Project"}, {"formula": "Ag2Se", "space_group": "P2_12_12_1", "share_of_atoms": 0.375, "formation_energy_eV_per_atom": -0.125, "structure_is_from": "the Materials Project"}], "energy_above_that_mixture_meV_per_atom": 24}, "measured": ["Measured on AgSbSe2 (Fm-3m): band gap 0.58 eV (298 K).", "Measured on AgSbSe2 (rocksalt (B1), Fm-3m): band gap 0.6 eV.", "Measured on AgSbSe2 (halite, Fm-3m): density 6.6 g/cm³.", "Measured on AgSbSe2 (Fm-3m): formation enthalpy -0.236 eV/atom (298 K, EMF).", "Measured on AgSbSe2 (Fm-3m): formation enthalpy -91 kJ/mol, or -0.236 eV/atom (298 K, EMF).", "Measured on AgSbSe2 (Fm-3m): formation enthalpy -91 kJ/mol (298 K, EMF)."], "notes_on_the_results": {"notes": ["DFT reaches this structure both by itself and after a learned potential has taken the relaxation's first steps. No distortion of lower symmetry was looked for, except any that an order of spins or orbitals brings, so the crystal may be unstable against one.", "Through its 4 Se, Ag shares an edge with 1 Sb, and corners with 4 Ag (Ag–Se–Ag 99 to 100°) and 8 Sb. Through its 5 Se, Sb shares edges with 1 Ag and 4 Sb, and corners with 8 Ag.", "The strongest bonds, judged by their lengths, form a three-dimensional network, which would be layers without the Sb–Se bonds of 3.11 Å or more.", "The crystal lies 28 meV per atom above another structure of this formula, one built by analogy in space group C2/c. That structure has a formation energy of −0.231 eV per atom and 25.4 Å³ per atom, and is listed with 16 atoms in its primitive cell. On its own mesh of k-points, that structure's gap is 1.0 eV in r²SCAN+rVV10.", "No moments survive from a start with parallel spins.", "The band gap is indirect, from a point near k = (0.28, 0.12, 0) to a point near k = (0.2, 0, 0). At their nearest, the two edges' k-points lie 0.20 Å⁻¹ apart. The least direct gap lies at a point near k = (0.2, 0, 0). Here k is in the reciprocal axes of the conventional cell."], "on_the_method": {"known_error": "On compounds with a large volume per atom in our tests, it missed measured formation enthalpies by 0.06 eV per atom and volumes by 1.7% on average. Its competing phases and elements may have used any of our builds. Put on one zero, their energies agreed within 0.13 meV per atom in nine of ten, but about one magnetic run in fifty ended in another state."}}, "run_times": {"relaxation_and_ground_state": ["The learned potential PET-MAD, first guess at the structure, which DFT may not use (16 atoms): 14 s on 4 vCPUs (Intel Xeon).", "r²SCAN+rVV10 single point, 3 runs (16 atoms): from 12 s (16 k-points) to 19 s (24 k-points, spin-polarised) on 4 vCPUs (Intel Xeon), summing to 50 s.", "r²SCAN+rVV10 relaxation, 3 runs (16 atoms): from 9 s (18 k-points, 9 steps) to 15 s (100 k-points, 6 steps) on 16 vCPUs, summing to 38 s.", "r²SCAN+rVV10 single point with band energies, 3 runs (16 atoms, 24 k-points): from 9 s (bands at 20 k-points) to 16 s (bands at 36 k-points) on 16 vCPUs (Intel Xeon), summing to 37 s.", "r²SCAN+rVV10 single point with band energies, 2 runs (16 atoms, 24 k-points): 13 s (bands at 15 k-points) and 19 s (bands at 8 k-points) on 4 vCPUs (Intel Xeon).", "r²SCAN+rVV10+SOC single point with band energies (16 atoms, 16 k-points, bands at 15 k-points): 30 s on 16 vCPUs (Intel Xeon).", "Together these used 34 vCPU-minutes."]}}